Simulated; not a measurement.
{"formula": "RbLiMgS2", "space_group": "I-4m2", "property": "band gap under pressure", "method": {"name": "r²SCAN, from cells of slightly less and more volume with the shape and atoms relaxed, at 0 K", "program": "dft", "known_error": "In our tests of r²SCAN on nine mostly stiff crystals without moments, the gap's dE/d ln V was on average 1.0 eV from the measured one and its dE/dP 7 meV per GPa, though a soft crystal's error per GPa can be many times that."}, "notes": ["The remaining notes are on the crystal's structure and ground state.", "The gap in r²SCAN is typically 20 to 30% too narrow, by our tests."], "values": {"gap_slope_with_pressure_meV_per_GPa": 154, "gap_slope_with_log_volume_eV": -4.26, "least_direct_gap_slope_with_log_volume_eV": -4.63, "hydrostatic_bulk_modulus_GPa": 27.7}, "structure": {"cell": {"a": 4.134, "c": 13.667}, "sites": [["Rb", "2a", 0, 0, 0], ["Li", "2c", 0, 0.5, 0.25], ["Mg", "2d", 0, 0.5, 0.75], ["S", "4e", 0, 0, 0.3465]], "relaxed_in": "r²SCAN", "starting_structure": "a calculated one, made by putting other elements into a structure from the Materials Project or the Crystallography Open Database and relaxing it with the learned potential PET-OMat"}, "ground_state": {"method": "r²SCAN", "program": "dft", "energy_above_hull_meV_per_atom": 0, "band_gap_eV": 3.87, "magnetic_order": "none"}, "notes_on_the_results": {"notes": ["With 2% less and more volume (steps of 0.02 in ln V), and the shape and atoms relaxed, the pressure changes by +0.58 and −0.53 GPa, which is a bulk modulus of 27.7 GPa. Each 1% of volume changes a by 0.27% and c by 0.45%.", "The r²SCAN gap changes by +85 meV when squeezed and by −85 meV when stretched, so dE/d ln V is −4.26 eV and dE/dP is 153.6 meV per GPa.", "The least direct gap changes by +93 meV when squeezed and by −92 meV when stretched, so its dE/d ln V is −4.63 eV and its dE/dP is 166.9 meV per GPa."]}, "run_times": {"this_property": ["r²SCAN relaxation in a fixed cell, 5 runs (5 atoms, 400 k-points): from 8 s (1 step) to 27 s (3 steps) on 4 vCPUs (Intel Xeon), summing to 81 s.", "r²SCAN single point with band energies, 3 runs (5 atoms, 72 k-points, bands at 41 k-points): 8 to 9 s each on 4 vCPUs (Intel Xeon), summing to 25 s.", "Together these used 7.1 vCPU-minutes."]}}